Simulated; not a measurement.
{"formula": "PbGaO(BO3)", "space_group": "Pnma", "property": "band gap under pressure", "method": {"name": "r²SCAN, from cells of slightly less and more volume with the shape and atoms relaxed, at 0 K", "program": "dft", "known_error": "In our tests of r²SCAN on nine mostly stiff crystals without moments, the gap's dE/d ln V was on average 1.0 eV from the measured one and its dE/dP 7 meV per GPa, though a soft crystal's error per GPa can be many times that."}, "notes": ["The slopes leave out spin–orbit coupling, which can change them.", "The remaining notes are on the crystal's structure and ground state.", "The gap in r²SCAN is typically 20 to 30% too narrow, by our tests.", "With spin–orbit coupling a gap in r²SCAN is usually too narrow, so it needn't be nearer the real one than the gap without."], "values": {"gap_slope_with_pressure_meV_per_GPa": -86.8, "gap_slope_with_log_volume_eV": 5.78, "least_direct_gap_slope_with_log_volume_eV": 5.66, "hydrostatic_bulk_modulus_GPa": 66.5}, "structure": {"cell": {"a": 7.093, "b": 5.902, "c": 8.223}, "sites": [["Pb", "4c", 0.0692, 0.25, 0.3599], ["Ga", "4a", 0, 0, 0], ["B", "4c", 0.2761, 0.25, 0.7634], ["O", "4c", 0.1748, 0.25, 0.9063], ["O", "4c", 0.4004, 0.25, 0.3845], ["O", "8d", 0.1716, 0.5474, 0.1924]], "relaxed_in": "r²SCAN", "starting_structure": "a measured one from the Crystallography Open Database"}, "ground_state": {"method": "r²SCAN", "program": "dft", "energy_above_hull_meV_per_atom": 0, "band_gap_eV": 3.72, "band_gap_with_spin_orbit_eV": 3.51, "magnetic_order": "none"}, "notes_on_the_results": {"notes": ["With 2% less and more volume (steps of 0.02 in ln V), and the shape and atoms relaxed, the pressure changes by +1.41 and −1.25 GPa, which is a bulk modulus of 66.5 GPa. Each 1% of volume changes a by 0.99%, b by 0.16% and c by −0.14%.", "The r²SCAN gap changes by −119 meV when squeezed and by +112 meV when stretched, so dE/d ln V is 5.78 eV and dE/dP is −86.8 meV per GPa.", "The least direct gap changes by −116 meV when squeezed and by +110 meV when stretched, so its dE/d ln V is 5.66 eV and its dE/dP is −85.1 meV per GPa."]}, "run_times": {"this_property": ["r²SCAN relaxation in a fixed cell, 6 runs (28 atoms, 120 k-points): from 18 s (3 steps) to 31 s (5 steps) on 16 vCPUs, summing to 2.5 min.", "r²SCAN single point with band energies, 3 runs (28 atoms, 36 k-points): from 11 s to 16 s (both of those: bands at 50 k-points) on 16 vCPUs (AMD EPYC), summing to 38 s.", "Together these used 50 vCPU-minutes."]}}